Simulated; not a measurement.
{"formula": "AgPaSe3", "space_group": "C2/m", "property": "band gap", "method": {"name": "HSE06, without phonons or spin–orbit coupling, but for the values that name the coupling", "program": "dft", "known_error": "In our three tests on gaps that end in an empty f level, HSE06 without spin–orbit coupling lay 0 to 1.1 eV above the measured optical gap."}, "notes": ["The change that spin–orbit coupling makes to the gap is from HSE06 made self-consistent with it.", "The remaining notes are on the crystal's structure and ground state.", "Few compounds of Pa have been made, so a missing competing phase is likelier than usual."], "structure": {"cell": {"a": 7.198, "b": 12.333, "c": 6.592, "beta": 113.81}, "sites": [["Ag", "4g", 0, 0.1747, 0], ["Pa", "4h", 0, 0.3335, 0.5], ["Se", "4i", 0.2673, 0, 0.2381], ["Se", "8j", 0.2452, 0.3322, 0.2643]], "relaxed_in": "r²SCAN+rVV10", "starting_structure": "a calculated one from the Alexandria database"}, "values": {"band_gap_eV": 1.78, "gap_type": "direct", "valence_top_at": "Γ", "conduction_bottom_at": "Γ", "least_direct_gap_eV": 1.78, "band_gap_with_spin_orbit_eV": 1.64, "least_direct_gap_with_spin_orbit_eV": 1.64}, "ground_state": {"method": "r²SCAN+rVV10", "program": "dft", "energy_above_hull_meV_per_atom": 36, "band_gap_eV": 1.1, "band_gap_with_spin_orbit_eV": 0.96, "magnetic_order": "none"}, "notes_on_the_results": {"notes": ["The remaining notes are on the crystal's structure and ground state.", "The crystal lies 36 meV per atom above another structure of this formula, one from our own calculations in space group Cmcm."]}, "run_times": {"this_property": ["HSE06 single point with band energies, 2 runs (10 atoms): 60 s (20 k-points, bands at 1 k-point) and 2.5 min (4×4×4 k-mesh, bands at 2 k-points) on 16 vCPUs (Intel Xeon).", "HSE06+SOC single point with band energies (10 atoms, 20 k-points, bands at 1 k-point): 5.1 min on 32 vCPUs (Intel Xeon).", "Together these used 3.7 vCPU-hours."]}}